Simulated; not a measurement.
{"formula": "AuBi", "space_group": "P6_3/mmc", "property": "plasma frequency and Fermi velocity", "method": {"name": "r²SCAN+rVV10", "program": "The DFT code and BoltzTraP2 26.3.1", "known_error": "In our tests on 28 metals, its plasma frequencies missed the measured ones by 13% in the median and were mostly too high, most of all in the magnets Fe and FeSn, at 1.7 and 2.6 times the measured."}, "notes": ["BoltzTraP2 interpolated the bands from 2618 irreducible k-points. The sums over the Fermi surface are at 300 K, without spin–orbit coupling. The plasma frequency is Drude's, unscreened. All electrons are taken to have one mean free path λ, which isn't calculated. Correlations that make electrons heavier are left out."], "structure": {"cell": {"a": 4.577, "c": 5.557}, "sites": [["Au", "2a", 0, 0, 0], ["Bi", "2c", "1/3", "2/3", 0.25]], "relaxed_in": "r²SCAN+rVV10", "starting_structure": "a calculated one from the Alexandria database"}, "values": {"plasma_frequency_eV": 8.36, "rms_fermi_velocity_1e5_m_per_s": 13.1, "resistivity_times_mean_free_path_1e-16_ohm_m2": 9.7, "lowest_plasma_frequency_eV": 8.14, "highest_plasma_frequency_eV": 8.47, "resistivity_times_mean_free_path_along_best_axis_1e-16_ohm_m2": 9.52, "resistivity_times_mean_free_path_along_worst_axis_1e-16_ohm_m2": 10.1}, "ground_state": {"method": "r²SCAN+rVV10", "program": "dft", "energy_above_hull_meV_per_atom": 0, "magnetic_order": "none"}, "notes_on_the_results": {"notes": ["The plasma frequency is 8.47 eV in the ab plane and 8.14 along c, with a root mean square of 8.36. On their own k-mesh, these sums have 0.39 states per eV and atom at the Fermi level.", "The resistivity times λ is 9.52 × 10⁻¹⁶ Ω m² in the ab plane and 10.1 along c, with a harmonic mean of 9.70."]}, "run_times": {"this_property": ["r²SCAN+rVV10 single point with band energies, 6 runs (4 atoms, 567 k-points): from 9 s (bands at 70 k-points) to 21 s (bands at 320 k-points) on 4 vCPUs (AMD EPYC), summing to 92 s.", "r²SCAN+rVV10 single point with band energies, 4 runs (4 atoms, 567 k-points): from 8 s (bands at 396 k-points) to 12 s (bands at 1,309 k-points) on 16 vCPUs (AMD EPYC), summing to 41 s.", "BoltzTraP2, band interpolation and Boltzmann transport, 5 runs (4 atoms, 5 bands): from 9 s (396 irreducible k-points) to 57 s (2,618 irreducible k-points) on 4 vCPUs (Intel Xeon), summing to 1.8 min.", "Together these used 24 vCPU-minutes."]}}